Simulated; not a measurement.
{"formula": "Hf2Co4P3", "space_group": "P-62m", "property": "electric field gradients and quadrupole couplings", "method": {"name": "r²SCAN", "program": "dft", "known_error": "In our tests on 74 crystals, none a known magnet or with a U, 83 quadrupole couplings lay typically 10% from the measured ones, but small ones can be far off, and in four salts with nearly degenerate d orbitals Fe's Mössbauer splittings were mostly 1.6 to 3 times too large."}, "notes": ["The gradients are for atoms at rest. Vzz is the tensor's principal value of largest size. A coupling is the size of eQVzz/h, for the isotope's tabulated quadrupole moment Q (Stone, IAEA, INDC(NDS)-0833, 2021). A site's number counts its element's sites in the structure's order.", "Spin–orbit coupling is left out, which can move the gradients at and beside Hf. In our tests it moved some heavy elements' by next to nothing, and Bi's in Bi₂Se₃ by over half.", "The gradients are those of the magnetic state, whose order, uneven filling of the orbitals or slight distortion can give a site a gradient or an asymmetry that the structure's symmetry forbids. Where it makes a site's atoms differ, the largest is given. An NQR line leaves out the hyperfine field of that order, which would split it.", "The remaining notes are on the crystal's structure and ground state.", "r²SCAN can give a metal moments that are too large, or that the real one lacks, and can choose the wrong order."], "caution": "Some of these results are doubtful; see the notes after them.", "structure": {"cell": {"a": 11.957, "c": 3.622}, "sites": [["Hf", "2c", "1/3", "2/3", 0], ["Hf", "3f", 0.4434, 0, 0], ["Hf", "3g", 0.8254, 0, 0.5], ["Co", "1a", 0, 0, 0], ["Co", "3g", 0.2781, 0, 0.5], ["Co", "6j", 0.1798, 0.3727, 0], ["Co", "6k", 0.127, 0.6439, 0.5], ["P", "3f", 0.1753, 0, 0], ["P", "3f", 0.6551, 0, 0], ["P", "6k", 0.1737, 0.482, 0.5]], "relaxed_in": "r²SCAN", "starting_structure": "a calculated one from the Materials Project"}, "values": {"sites": {"Hf1": {"Vzz_1e21_V_per_m2": 2.24, "asymmetry": 0.0, "isotope": "177Hf", "quadrupole_coupling_size_MHz": 183, "highest_NQR_line_MHz": 39.2}, "Hf2": {"Vzz_1e21_V_per_m2": -11.6, "asymmetry": 0.46, "isotope": "177Hf", "quadrupole_coupling_size_MHz": 946, "highest_NQR_line_MHz": 198}, "Hf3": {"Vzz_1e21_V_per_m2": -1.84, "asymmetry": 0.89, "isotope": "177Hf", "quadrupole_coupling_size_MHz": 150, "highest_NQR_line_MHz": 29.4}, "Co1": {"Vzz_1e21_V_per_m2": -2.34, "asymmetry": 0.0, "Vzz_axis": "along c", "isotope": "59Co", "quadrupole_coupling_size_MHz": 23.8, "highest_NQR_line_MHz": 5.09}, "Co2": {"Vzz_1e21_V_per_m2": -3.1, "asymmetry": 0.88, "Vzz_axis": "at right angles to c", "isotope": "59Co", "quadrupole_coupling_size_MHz": 31.5, "highest_NQR_line_MHz": 6.19}, "Co3": {"Vzz_1e21_V_per_m2": -2.53, "asymmetry": 0.59, "Vzz_axis": "at right angles to c", "isotope": "59Co", "quadrupole_coupling_size_MHz": 25.7, "highest_NQR_line_MHz": 5.31}, "Co4": {"Vzz_1e21_V_per_m2": 4.65, "asymmetry": 0.28, "Vzz_axis": "at right angles to c", "isotope": "59Co", "quadrupole_coupling_size_MHz": 47.2, "highest_NQR_line_MHz": 10.0}, "P1": {"Vzz_1e21_V_per_m2": 2.77, "asymmetry": 0.87}, "P2": {"Vzz_1e21_V_per_m2": 2.89, "asymmetry": 0.36}, "P3": {"Vzz_1e21_V_per_m2": 1.75, "asymmetry": 0.82}}}, "ground_state": {"method": "r²SCAN", "program": "dft", "energy_above_hull_meV_per_atom": 0, "magnetic_order": "ferromagnetic", "kind_of_order_is_decided_in_this_method": false}, "notes_on_the_results": {"notes": ["By Löwdin's projections, Co2's d orbitals hold 8.01 electrons, and dxy + dx²−y² − (dxz + dyz)/2 − dz² is −0.04, with z along the axis of Vzz; Co3's d orbitals hold 8.02 electrons, and dxy + dx²−y² − (dxz + dyz)/2 − dz² is 0.00, with z along the axis of Vzz; Co4's d orbitals hold 8.01 electrons, and dxy + dx²−y² − (dxz + dyz)/2 − dz² is +0.14, with z along the axis of Vzz. These counts move charge from anions to cations, so they compare only between sites with like neighbours, and to about 0.03 electron. A positive imbalance makes Vzz more positive, but uneven p orbitals, which aren't counted, often outweigh it.", "At Hf1, Hf2, Hf3, P1, P2 and P3, a coarser mesh of k-points may change the gradient by up to a quarter, or by 0.04 × 10²¹ V/m² where it is small.", "Where the asymmetry is near 1, Vzz's sign and axis say little.", "The remaining notes are on the crystal's structure and ground state.", "The magnetic order is undecided, since the lowest states are too close to rank with confidence."]}, "run_times": {"this_property": ["r²SCAN single point with electric field gradients, 2 runs (36 atoms, spin-polarised): 3.9 min (192 k-points) and 5.7 min (350 k-points) on 16 vCPUs (AMD EPYC).", "r²SCAN single point (36 atoms, 504 k-points, spin-polarised): 10 min on 16 vCPUs (AMD EPYC).", "Together these used 5.3 vCPU-hours."]}}